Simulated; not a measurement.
{"formula": "C6H3N2SBr", "space_group": "P-1", "property": "point defect", "of": {"defect": "Si on N's site", "site": ["N", "2i", 0.3563, 0.0499, 0.6852]}, "method": {"name": "r²SCAN+rVV10 supercell at one k-point, searched from several starting structures in PBEsol, corrected for its size, and set against HSE06's band edges", "program": "VASP 6.6.1, with our DFT code for the band edges and the permittivity, and pydefect 0.10.1 for the correction", "known_error": "Twenty-four acceptors' levels were 0.26 eV from measured ones on average, and mostly too deep; formation energies were 0.5 eV off for Schottky and Frenkel pairs, nearly all in halides, and a like calculation of neutral oxygen vacancies was 0.8 eV off."}, "notes": ["Charges from +3 to −1 were calculated, in a supercell of 104 atoms whose images lie 11.3 Å apart. There, at one mean-value k-point, away from Γ, VASP relaxed 17 defect structures with PBEsol, and then, with r²SCAN+rVV10, the best at each charge that the defect held. A relaxation stops, often at its first step in the second functional, once it is predicted to gain under 4 meV more in the first or 8 meV in the second, and that gain is counted. One that runs out of steps may have up to 50 meV left. The size correction (after Kumagai and Oba) uses a static permittivity of 2.6 to 4.1 by axis. Of two sites it is on the one that is lowest at a charge of −1, by 0.30 eV in PBEsol. Its other charges were started only there, and on another site its levels may differ.", "Each charge's spin was chosen at a k-point that splits degenerate levels, and in PBEsol unless another came close there, so a higher one may be the true one. Only the nearest neighbours are listed, so longer bonds may be left out.", "The remaining notes are on the crystal's structure and ground state.", "In a crystal of molecules, the gap in r²SCAN+rVV10 was typically 35 to 45% narrower than by G₀W₀ in our tests."], "caution": "Some of these results are doubtful; see the notes after them.", "values": {"stable_charges": null, "transition_levels": null, "formation_energy_with_fermi_level_at_valence_band_top_eV": null, "formation_energy_with_fermi_level_in_mid_gap_eV": null}, "structure": {"cell": {"a": 6.982, "b": 7.142, "c": 7.582, "alpha": 68.84, "beta": 76.25, "gamma": 69.36}, "sites": [["C", "2i", 0.1661, 0.0702, 0.2378], ["C", "2i", 0.1914, 0.2553, 0.0927], ["C", "2i", 0.2012, 0.8892, 0.1953], ["C", "2i", 0.2539, 0.2609, 0.9057], ["C", "2i", 0.2625, 0.8874, 0.0043], ["C", "2i", 0.2908, 0.0762, 0.8589], ["H", "2i", 0.1224, 0.0733, 0.3839], ["H", "2i", 0.1641, 0.3949, 0.1322], ["H", "2i", 0.2769, 0.4016, 0.7961], ["N", "2i", 0.3053, 0.7253, 0.9374], ["N", "2i", 0.3563, 0.0499, 0.6852], ["S", "2i", 0.378, 0.8088, 0.7125], ["Br", "2i", 0.1789, 0.6375, 0.3869]], "relaxed_in": "r²SCAN+rVV10", "starting_structure": "a measured one from the Crystallography Open Database"}, "ground_state": {"method": "r²SCAN+rVV10", "program": "our DFT code", "energy_above_hull_meV_per_atom": 332, "magnetic_order": "none"}, "notes_on_the_results": {"notes": ["The band edges are HSE06's, by our DFT code, 3.2 eV apart. Aligned by the mean electrostatic potential, HSE06's valence-band top lies 0.34 eV below r²SCAN+rVV10's, and its conduction-band bottom 0.36 eV above r²SCAN+rVV10's, whose gap is 2.55 eV with the supercell's settings. Unless it is said below, a deep level stays put while those edges move, so its depth changes by that edge's shift.", "The defect's levels aren't settled, since at a charge of +3, +2 and +1 the whole cell rearranged.", "The study goes on without counting those runs of the defect, so none of the numbers below is settled. As the Fermi level rises through the gap, the defect's charge goes from +1 to 0, then −1. (+1/0) lies 0.35 eV above the valence-band top and 2.89 eV below the conduction-band bottom. (0/−1) lies 2.27 eV above the valence-band top and 0.97 eV below the conduction-band bottom.", "At a charge of −1, it has 1 C at 1.84 Å and 1 S at 2.14 Å, where N had 1 C at 1.35 Å and 1 S at 1.61 Å, and lies 0.4 Å off the site. At a charge of 0, with one unpaired electron and 34% of the atoms' spin on one N, it has 1 C at 1.87 Å and 1 S at 2.18 Å, where N had 1 C at 1.35 Å and 1 S at 1.61 Å, and lies 0.4 Å off the site. At a charge of +1, with two unpaired electrons and 42% of the atoms' spin on one N and one Si, it has 2 C at 1.85 to 2.19 Å and 1 S at 2.15 Å, where N had 1 C at 1.35 Å and 1 S at 1.61 Å, and lies 0.8 Å off the site.", "Formation energy, not settled: 5.96 eV with the Fermi level in mid-gap (5.60 eV at the valence-band top and 4.98 eV at the conduction-band bottom), with chemical potentials, counted from the elements at 0 K, of −4.04 eV for Si and 0.00 eV for N, in equilibrium with elemental S, solid S₂Br₂ from the Materials Project and solid SiBr₄ from the Materials Project. By these energies the crystal can't form from Br₂, H₂ and N₂ at 1000 K and 1 bar (−1.08 eV for Br, −0.71 eV for H and −1.03 eV for N), so, of the growths that its competing phases allow, the one that needs the least of those gases is taken, whether or not it is the best. These energies put the crystal 327 meV per atom above its competing phases of other formulas, so it is taken as level with them, which narrows the chemical potentials' range or fixes them.", "At a charge of −1 the defect can capture a hole from the valence-band top, which frees 2.27 eV. Its luminescence isn't settled, since its levels aren't, so these numbers are only for information. The atoms then move, by 3.5 amu^½ Å in mass-weighted distance, and give 0.13 eV to phonons, so the emission peaks at 2.14 eV. Of that relaxation, 0.02 eV is the correction for the cell's size, mostly for the ions' polarisation beyond it. The motion and its forces are only those within the cell. By the forces that set off that motion, the phonons' mean energy is 97 meV, and so the Huang–Rhys factor is 1.4. That makes the band 0.27 eV wide at half its height in the cold, and 0.27 eV at 300 K. The two states' parabolas cross 8.6 eV up, which is the classical barrier to capture without light. Any error in HSE06's gap passes into these energies.", "At a charge of +3, +2 and +1 at least one starting structure didn't settle, or rearranged the whole cell, and is left out. The spin isn't settled, since with no unpaired electrons the charge of +1 lies only about 0.01 eV higher than with two.", "These further numbers aren't settled. States at a charge of +3, +2 and +1 aren't counted, since the whole cell rearranged. If they are counted, then by r²SCAN+rVV10's own states, at +3, +2, +1, 0 and −1, (+1/0) lies 1.47 eV above the valence-band top, the uncounted state at a charge of +3 misses being stable by 1.94 eV and the uncounted state at a charge of +2 misses being stable by 0.35 eV."]}, "run_times": {"this_property": ["Our DFT code, r²SCAN single point, 2 runs (26 atoms): 5 s (36 k-points) and 12 s (120 k-points) on 16 vCPUs (AMD EPYC).", "Our DFT code, r²SCAN single point with band energies, 4 runs (26 atoms): from 7 s (36 k-points, bands at 44 k-points) to 12 s (36 k-points, bands at 145 k-points) on 16 vCPUs, summing to 36 s.", "Our DFT code, HSE06 single point with band energies (26 atoms, 36 k-points, bands at 3 k-points): 2.4 min on 16 vCPUs (Intel Xeon).", "Our DFT code, r²SCAN DFPT Γ-point phonons, permittivity and Born charges with their ground state (26 atoms, 48 k-points, further k-points of its own for the field's response): 69 s on 16 vCPUs (Intel Xeon).", "pydefect, finite-size charge corrections, 23 runs: 2 to 4 s each on 4 vCPUs (AMD EPYC), summing to 59 s.", "Its runs, timed or not, include those on the perfect crystal, and any on an element, but not those behind its hull of competing phases."]}}